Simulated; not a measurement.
{"formula": "Al2TiO5", "space_group": "Cmcm", "property": "point defect", "of": {"defect": "Mg on Al's site"}, "method": {"name": "DD-RSH-CAM supercell at one k-point, with the atoms held where r²SCAN left them after a search in PBEsol, and corrected for its size", "program": "VASP 6.6.1, with our DFT code for the band gap and the permittivities, and pydefect 0.10.1 for the correction", "known_error": "Four deep acceptors' levels were 0.4 to 1.2 eV deeper than measured."}, "notes": ["Charges from +3 to −1 were calculated, in a supercell of 96 atoms whose images lie 10.0 Å apart. There, at one mean-value k-point, away from Γ, VASP relaxed 14 defect structures with PBEsol, and then, with r²SCAN, the best at each charge that the defect held. A relaxation stops, often at its first step in the second functional, once it is predicted to gain under 4 meV more in the first or 8 meV in the second, and that gain is counted. One that runs out of steps may have up to 50 meV left. The size correction (after Kumagai and Oba) uses a static permittivity of 9 to 24 by axis.", "Only the nearest neighbours are listed, so longer bonds may be left out.", "The remaining notes are on the crystal's structure and ground state.", "In a wide-gap oxide of Ti, V, Nb, Ta, Mo or W, the gap in r²SCAN is typically 0 to 15% below the measured edge of absorption, by our tests."], "caution": "Some of these results are doubtful; see the notes after them.", "values": {"host_band_gap_eV": 6.6, "stable_charges": null, "transition_levels": [{"charges": "+2/0", "above_valence_band_eV": null, "below_conduction_band_eV": null}, {"charges": "0/-1", "above_valence_band_eV": 1.89, "below_conduction_band_eV": 4.7}]}, "structure": {"cell": {"a": 3.592, "b": 9.347, "c": 9.671}, "sites": [["Al", "8f", 0, 0.1405, 0.0557], ["Ti", "4c", 0, 0.8159, 0.25], ["O", "4c", 0, 0.2359, 0.25], ["O", "8f", 0, 0.0445, 0.617], ["O", "8f", 0, 0.3125, 0.5665]], "relaxed_in": "r²SCAN", "starting_structure": "a calculated one from the Materials Project"}, "ground_state": {"method": "r²SCAN", "program": "our DFT code", "energy_above_hull_meV_per_atom": 23, "magnetic_order": "none"}, "notes_on_the_results": {"notes": ["VASP then ran DD-RSH-CAM on five of the defect's structures and on the perfect cell, with the atoms held. Those are the states that were stable in r²SCAN or might become so, and the hybrid hasn't tested any other charge. The valence-band top is the perfect cell's highest level, moved by r²SCAN's step from its k-point to the true top, and the gap of 6.6 eV is DD-RSH-CAM's by our DFT code. DD-RSH-CAM's share of exact exchange falls from 100% at short range to 26% at long range, which is the inverse of the crystal's electronic permittivity, and is half way between at 0.3 Å. Where a band edge is made of d levels whose shell isn't full, DD-RSH-CAM's gap can be far too wide: by 1 to 3 eV in the monoxides from MnO to NiO (Liu et al., 2020, J. Phys.: Condens. Matter 32, 015502). In our tests it is 0.7 eV too wide in TiO₂, whose shell is empty, and in LiCoO₂, whose cobalt has no moment, it is 6.5 eV where HSE06 gives 4.2.", "The study in r²SCAN has these doubts. The closed shell at a charge of +1 came out unstable beside a stable open one, from whose structure it wasn't started. So a lower form or spin of it may have been missed, and its energy and levels aren't settled. By this method a hole also traps itself in the perfect crystal, by 0.39 eV, so no more than the rest of its depth binds it to the defect. The hybrid ran only on its structures, so a level beside a charge of +1 isn't settled here either.", "As the Fermi level rises through the gap, the defect's charge seems to go from +2 to 0, then −1. (+2/0) isn't settled, and came out 1.38 eV above the valence-band top and 5.21 eV below the conduction-band bottom. It takes more than one electron at once (negative U), and there the charge +1 lies 0.35 eV higher. (0/−1) lies 1.89 eV above the valence-band top and 4.70 eV below the conduction-band bottom.", "Counting from the valence-band top, the study from r²SCAN's energies, in HSE06's gap of 4.8 eV, has (+2/0) unsettled at 0.08 eV; (0/−1) at 1.18 eV. That puts (0/−1) 3.57 eV below HSE06's conduction-band bottom. That study's energy at a charge of 0 isn't plain r²SCAN's, whose self-interaction tends to spread a carrier. The trapped hole's energy is taken from its orbital, as calculated in the same structure without that carrier. Not all of that study's levels are settled.", "At a charge of −1, it has 6 O at 1.92 to 2.16 Å, where Al had 6 O at 1.83 to 2.08 Å. At a charge of 0, with one unpaired electron and 61% of the atoms' spin on one O, it has 6 O at 1.90 to 2.26 Å, where Al had 6 O at 1.83 to 2.08 Å. At a charge of +2, with one unpaired electron and 93% of the atoms' spin on two O, it has 5 O at 1.89 to 1.98 Å, where Al had 6 O at 1.83 to 2.08 Å, and lies 0.5 Å off the site, and one O atom has moved 1.0 Å off its site.", "At a charge of +2, DD-RSH-CAM leaves a force of 3.5 eV/Å, net of any in the perfect cell, on an atom, so that state might gain up to some tenths of an eV by relaxing. With self-interaction taken out, the study in r²SCAN traps a hole 1.18 eV from the valence-band top, at a charge of 0. Methods can differ by half an eV or more on such a carrier, even on one structure."]}, "run_times": {"this_property": ["Our DFT code, r²SCAN DFPT permittivity and Born charges with their ground state (16 atoms, 80 k-points, further k-points of its own for the field's response): 14 s on 4 vCPUs (Intel Xeon 6975P-C).", "Our DFT code, RPA@r²SCAN dielectric matrix at one q-point with its ground state (16 atoms, 5 k-points, 677 empty bands, 150 eV screening cutoff): 10 s on 16 vCPUs (AMD EPYC).", "Our DFT code, DD-RSH-CAM single point (16 atoms, 48 k-points): 25 s on 16 vCPUs (AMD EPYC).", "Our DFT code, DD-RSH-CAM's screened stand-in single point with band energies (16 atoms, 48 k-points, bands at 3 k-points): 38 s on 16 vCPUs (AMD EPYC).", "Our DFT code, r²SCAN single point (16 atoms, 80 k-points): 15 s on 4 vCPUs (Intel Xeon Platinum 8259CL).", "Our DFT code, HSE06 single point with band energies (16 atoms, 48 k-points, bands at 3 k-points): 32 s on 16 vCPUs (AMD EPYC).", "Our DFT code, r²SCAN single point with band energies (16 atoms, 108 k-points, bands at 4 k-points): 4 s on 4 vCPUs (AMD EPYC).", "Our DFT code, r²SCAN DFPT Γ-point phonons, permittivity and Born charges with their ground state (16 atoms, 80 k-points, further k-points of its own for the field's response): 14 s on 16 vCPUs (AMD EPYC).", "pydefect, finite-size charge corrections, 27 runs: 2 to 4 s each on 4 vCPUs, summing to 65 s.", "Its runs, timed or not, include those on the perfect crystal, and the semilocal search for the defect's structures."]}}